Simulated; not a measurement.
{"formula": "PtO2(O2)", "space_group": "C2/m", "property": "a calculation that gave no result", "of": {"calculation": "the phonons' Boltzmann equation", "settings": {"functional": "r2SCAN", "temperature": 300, "grain": 100}}, "method": {"name": "the phonons' Boltzmann equation, for the crystal as relaxed in r²SCAN+rVV10", "program": "dft"}, "notes": ["The remaining notes are on the crystal's structure and ground state.", "Where the moments lie on non-metals, the gap in r²SCAN+rVV10 can be far narrower than a hybrid functional's.", "r²SCAN+rVV10 can choose the wrong magnetic order, or give one to a crystal that really has none."], "caution": "Some of these results are doubtful; see the notes after them.", "structure": {"cell": {"a": 5.393, "b": 3.108, "c": 8.549, "beta": 113.76}, "sites": [["Pt", "2a", 0, 0, 0], ["O", "4i", 0.0699, 0, 0.5751], ["O", "4i", 0.4098, 0, 0.12]], "relaxed_in": "r²SCAN+rVV10", "starting_structure": "a calculated one from the Alexandria database"}, "ground_state": {"method": "r²SCAN+rVV10", "program": "dft", "energy_above_hull_meV_per_atom": 55, "magnetic_order": "antiferromagnetic"}, "notes_on_the_results": {"notes": ["The conductivity isn't settled, since the fitted force constants miss the harmonic forces by 19.8%, where the limit is 15%. That is a failure of the fit, which in a magnet or a metal can come of the electrons changing their state as the atoms move.", "The remaining notes are on the crystal's structure and ground state.", "In its magnetic order, a distortion strains the crystal by up to 1.1% and shifts atoms by up to 0.06 Å, which is averaged out in the structure that is given."]}, "run_times": {"this_calculation": ["Drawing of randomly displaced supercells: 2 s on 4 vCPUs (AMD EPYC).", "r²SCAN+rVV10 single point, 130 runs (spin-polarised): from 6 s (30 atoms, 2×2×2 k-mesh) to 29 s (50 atoms, 2×2×2 k-mesh) on 16 vCPUs (AMD EPYC), summing to 27 min.", "r²SCAN+rVV10 single point, 2 runs (40 atoms, 4 k-points, spin-polarised): 23 s each on 4 vCPUs (AMD EPYC).", "PBEsol single point (10 atoms, 90 k-points, spin-polarised): 10 s on 4 vCPUs (AMD EPYC).", "PBEsol relaxation, 3 runs (10 atoms, spin-polarised): from 6 s (60 k-points, 2 steps) to 28 s (90 k-points, 29 steps) on 16 vCPUs (AMD EPYC), summing to 46 s.", "PBEsol single point with band energies, 3 runs (10 atoms, 240 k-points, spin-polarised): from 11 s (bands at 76 k-points) to 18 s (bands at 208 k-points) on 16 vCPUs (AMD EPYC), summing to 40 s.", "PBEsol DFPT permittivity and Born charges with their ground state (10 atoms, 108 k-points, further k-points of its own for the field's response, spin-polarised): 25 s on 16 vCPUs (AMD EPYC).", "phono3py, harmonic phonons, after a fit of force constants to given forces (5 atoms, 2,618 q-points): 40 s on 16 vCPUs (AMD EPYC).", "Together these used 8.1 vCPU-hours."]}}